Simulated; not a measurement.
{"formula": "HfO2", "space_group": "P2_1/c", "property": "a dopant's or impurity's charge states, levels and formation energy", "of": {"defect": "Gd on Hf's site"}, "series": ["Guests on Hf's site in HfO2 (P2_1/c)", "Gd on Hf's site in different crystals"], "results": {"r²SCAN": {"method": {"name": "r²SCAN supercell at one k-point, searched from several starting structures in PBEsol, corrected for its size, and set against HSE06's band edges, with the energies of the states that are stable or nearly so from a larger supercell of 144 atoms, with the 4f electrons of Gd held in the core, as many as Gd³⁺ has", "program": "VASP 6.6.1 for the supercells and the alignment of the band edges, and our DFT code for the host's permittivities, gap in HSE06 and competing phases, with our own scripts for the search, the relaxations and the size correction", "known_error": "As it's run here, 23 levels of single acceptors were 0.20 eV from measured ones on average, or 48% of their mean depth, and mostly too deep. It gave no value for 1 more, which may be the harder ones. The tests of the method as it's run here weren't blind: the calculation, and our rules for which values count, were refined after results on those cases had been seen, though nothing was fitted to them. With earlier builds and no larger supercell, a blind test missed our pass mark on 15 acceptors, whose depths were 0.20 eV from measured ones on average (75% of the mean depth), and mostly too large. Any level at which the 4f shell of Gd gains or loses an electron is missing, and so is any charge that needs one. Localised holes have come out as much as 0.8 eV too deep, which for Zn in Ga₂O₃ was 108% of the measured depth. Formation energies were checked only for 8 interstitial 3d metals in Si, and were 0.43 eV (16%) from measured ones on average, and mostly too low.", "formation_energies": "They are VASP's, all raised by 0.21 eV, which is our DFT code's difference from it on single points at a charge of −1, each with its own elements. That is because VASP's PAW files here are lighter."}, "values": {"host_band_gap_in_HSE06_eV": 5.68, "stable_charges": [1, 0, -1], "transition_levels": [{"charges": "+1/0", "above_valence_band_eV": null, "below_conduction_band_eV": null}, {"charges": "0/-1", "rests_on": "the carrier's orbital in the distorted cell without it, which avoids self-interaction", "above_valence_band_eV": 0.73, "below_conduction_band_eV": 4.95, "kind": "hole localised at the defect"}], "formation_energy_with_fermi_level_at_valence_band_top_eV": {"+1": 1.77, "0": 2.27, "-1": 3.0}, "formation_energy_with_fermi_level_in_mid_gap_eV": 0.16, "growth_for_these_energies": {"favours_the_defect": "most", "chemical_potentials_from_elements_at_0_K_eV": {"Gd": -8.05, "Hf": -9.21}, "in_equilibrium_with": ["O₂ gas at 1000 K and 1 bar", "solid Gd₂Hf₄O₁₁ (structure from our own calculations)"]}, "unpaired_electrons_outside_4f_shells": {"+1": 0, "0": 1, "-1": 0}, "capture_of_a_carrier": {"charge_before": 0, "captures": "electron", "zero_phonon_line_eV": 4.95, "relaxation_energy_eV": 1.03, "mean_phonon_energy_meV": 49, "huang_rhys_factor": 21.1, "classical_barrier_to_nonradiative_capture_eV": 3.74, "emission_peak_if_radiative_eV": 3.93, "emission_width_at_300_K_eV": 0.61}, "further_charges_may_be_stable": true}, "bader_charges": {"method": "Bader's partition of r²SCAN's density in our DFT code, on VASP's structures and spins, in units of e. They are usually much smaller than formal charges.", "by_the_cell's_charge": {"+1": {"guest": 2.19, "atom_that_it_replaces": 2.73, "nearest_neighbours": [{"element": "O", "count": 7, "mean_charge": -1.2, "in_the_perfect_crystal": -1.37}]}, "−1": {"guest": 2.19, "atom_that_it_replaces": 2.73, "nearest_neighbours": [{"element": "O", "count": 7, "mean_charge": -1.37, "in_the_perfect_crystal": -1.37}]}}}, "second_code": {"method": "Our DFT code repeated the stable states in r²SCAN as single points on VASP's structures and spins, with its own PAW files and its own energies of the elements. It then searched each for a lower electronic state, with the spin free and the atoms held. The structures, the band edges, any change in a larger supercell and any hydrogen-like estimate are taken from the first calculation, so those aren't checked. For a localised carrier only the closed shell at its structure was repeated, since its energy is taken from that.", "levels_above_valence_band": {"(0/−1)": {"VASP_eV": 0.73, "dft_eV": 0.75, "difference_as_percent_of_the_gap": 0.3}}, "formation_energy_from_the_elements_in_mid_gap": {"VASP_eV": 1.11, "dft_eV": 1.32, "difference_as_percent": 18.6}, "search_by_charge": {"+1": "It found no state more than 0.05 eV lower.", "−1": "It found no state more than 0.05 eV lower."}}}, "HSE06": {"method": {"name": "HSE06 supercell at one k-point, with the atoms relaxed from where r²SCAN left them after a search in PBEsol, and corrected for its size, with r²SCAN's changes of energy in a larger supercell of 144 atoms, with the 4f electrons of Gd held in the core, as many as Gd³⁺ has", "program": "Our DFT code, after the semilocal runs in VASP 6.6.1, with our own scripts for the search, the relaxations and the size correction", "known_error": "As it's run here, 22 levels of single acceptors were 0.12 eV from measured ones on average, or 29% of their mean depth. It gave no value for 2 more, which may be the harder ones. The tests of the method as it's run here weren't blind: the calculation, and our rules for which values count, were refined after results on those cases had been seen, though nothing was fitted to them. Any level at which the 4f shell of Gd gains or loses an electron is missing, and so is any charge that needs one. It usually binds a localised hole less deeply than the study in r²SCAN does."}, "values": {"host_band_gap_eV": 5.72, "stable_charges": [1, -1], "transition_levels": [{"charges": "+1/-1", "above_valence_band_eV": 0.81, "below_conduction_band_eV": 4.92}], "further_charges_may_be_stable": true}}, "DD-RSH-CAM": {"method": {"name": "DD-RSH-CAM supercell at one k-point, with the atoms relaxed from where r²SCAN left them after a search in PBEsol, and corrected for its size, with r²SCAN's changes of energy in a larger supercell of 144 atoms, with the 4f electrons of Gd held in the core, as many as Gd³⁺ has", "program": "Our DFT code, after the semilocal runs in VASP 6.6.1, with our own scripts for the search, the relaxations and the size correction", "known_error": "As it's run here, 20 levels of single acceptors were 0.53 eV from measured ones on average, or 122% of their mean depth, and mostly too deep. We count that as a miss. It gave no value for 4 more, which may be the harder ones. The tests of the method as it's run here weren't blind: the calculation, and our rules for which values count, were refined after results on those cases had been seen, though nothing was fitted to them. Any level at which the 4f shell of Gd gains or loses an electron is missing, and so is any charge that needs one. Localised holes have come out over 1 eV too deep, which for Li in MgO is over 150% of the measured depth."}, "values": {"host_band_gap_eV": 6.84, "stable_charges": [1, -1], "transition_levels": [{"charges": "+1/-1", "above_valence_band_eV": 1.53, "below_conduction_band_eV": 5.32}], "further_charges_may_be_stable": true}}}, "formation_energy_from_the_elements_in_mid_gap": {"about": "The guest comes from its element at 0 K, and any atom that it replaces returns to its own, so no compound limits their chemical potentials. The Fermi level is in the middle of HSE06's gap, and each method has its own lowest charge there. The elements have r²SCAN's structures and magnetic orders in each method, but for weak moments and moves worth under 0.05 eV, and any change that r²SCAN found in a larger supercell is added in each. Unless it's noted otherwise, the r²SCAN and rev-vdW-DF2 values are VASP's, shifted by our DFT code's difference from it on single points in r²SCAN. The HSE06 value comes from the same code and supercells as its levels, with no dispersion forces. The rev-vdW-DF2 value comes from single points in VASP on r²SCAN's structures and spins, at each charge within 0.5 eV of the lowest in r²SCAN. HSE06's and rev-vdW-DF2's formation energies haven't been checked against measurements. HSE06's value rests on elemental Hf, and a hybrid is poorly suited to a metal with partly filled d bands. The shift of VASP's values is 0.21 eV upwards. The 4f electrons of Gd are held in the core, in the metal too, which may move all these values alike by some tenths of an eV.", "r²SCAN": {"program": "VASP, shifted towards our DFT code", "charge": -1, "energy_eV": 1.32}, "HSE06": {"program": "our DFT code", "charge": -1, "energy_eV": 1.4, "by_charge_with_fermi_level_at_valence_band_top_eV": {"+1": 2.65, "−1": 4.26}}, "rev-vdW-DF2": {"program": "VASP, shifted towards our DFT code", "charge": -1, "energy_eV": 1.26}, "agreement": {"on_the_sign": "they agree", "spread_eV": 0.14, "spread_as_percent_of_the_mean_size": 11}}, "explaining_quantities": {"about": "These are for the first supercell, and the charges that came out stable, except those whose energy is only an estimate. Each functional relaxes from the last one's structure, and stops once it's predicted to gain under 8 meV more (16 in r²SCAN, after its first step), so distances may be a few hundredths of an Å off its own minimum, or still the last one's. One k-point can split bonds that should be equal, by as much as 6% for a soft centre in a narrow gap, and so a splitting of that size doesn't show a real distortion. A guest's move off its site may be false too. Orbitals are Kohn–Sham ones at the supercell's one k-point, which misses the band edges, and count from that functional's own valence-band top with no correction for the cell's charge, so they aren't transition levels. The nearest atoms needn't all be bonded.", "host_band_edges_on_r²SCAN's_structure_with_the_mean_potentials_aligned": {"r²SCAN": {"valence_band_top_eV": 0.0, "conduction_band_bottom_eV": 4.55}, "HSE06": {"valence_band_top_eV": -0.7, "conduction_band_bottom_eV": 4.98}}, "host_static_permittivity_in_r²SCAN_principal_values": [14.6, 18.2, 20.1], "r²SCAN": {"moments_and_shares": "within VASP's atomic spheres", "nearest_atoms_of_the_replaced_atom_Å": {"O": [2.04, 2.05, 2.13, 2.14, 2.16, 2.24, 2.25]}, "by_charge": {"+1": {"nearest_atoms_Å": {"O": [2.19, 2.19, 2.25, 2.28, 2.31, 2.34, 2.35]}, "guest_off_its_site_Å": 0.19, "largest_move_of_a_host_atom_Å": 1.17, "the_cell's_moment_μB": 0, "highest_filled_orbital": {"eV": -0.09, "percent_on_the_guest": 1}, "lowest_empty_orbital": {"eV": 3.49, "percent_on_the_guest": 0}}, "0": {"nearest_atoms_Å": {"O": [2.23, 2.28, 2.29, 2.3, 2.31, 2.36]}, "guest_off_its_site_Å": 0.11, "largest_move_of_a_host_atom_Å": 0.18, "percent_of_the_trapped_carrier_on_the_guest": 2}, "-1": {"no_atom_moved_in_this_functional": true, "nearest_atoms_Å": {"O": [2.25, 2.3, 2.31, 2.35, 2.36]}, "guest_off_its_site_Å": 0.05, "largest_move_of_a_host_atom_Å": 0.16, "the_cell's_moment_μB": 0, "highest_filled_orbital": {"eV": -0.04, "percent_on_the_guest": 0}, "lowest_empty_orbital": {"eV": 4.86, "percent_on_the_guest": 0}}}}, "HSE06": {"moments_and_shares": "Hirshfeld's and Voronoi's, in our DFT code", "nearest_atoms_of_the_replaced_atom_Å": {"O": [2.04, 2.05, 2.13, 2.14, 2.16, 2.24, 2.25]}, "by_charge": {"+1": {"nearest_atoms_Å": {"O": [2.19, 2.25, 2.28, 2.3, 2.34, 2.35]}, "guest_off_its_site_Å": 0.18, "largest_move_of_a_host_atom_Å": 1.21, "the_cell's_moment_μB": 0, "highest_filled_orbital": {"eV": -0.07, "percent_on_the_guest": 0}, "lowest_empty_orbital": {"eV": 5.38, "percent_on_the_guest": 1}}, "-1": {"no_atom_moved_in_this_functional": true, "nearest_atoms_Å": {"O": [2.25, 2.3, 2.31, 2.35, 2.36]}, "guest_off_its_site_Å": 0.05, "largest_move_of_a_host_atom_Å": 0.16, "the_cell's_moment_μB": 0, "highest_filled_orbital": {"eV": -0.02, "percent_on_the_guest": 0}, "lowest_empty_orbital": {"eV": 6.03, "percent_on_the_guest": 0}}}}, "DD-RSH-CAM": {"moments_and_shares": "Hirshfeld's and Voronoi's, in our DFT code", "nearest_atoms_of_the_replaced_atom_Å": {"O": [2.05, 2.05, 2.13, 2.14, 2.15, 2.24, 2.25]}, "by_charge": {"+1": {"nearest_atoms_Å": {"O": [2.19, 2.2, 2.26, 2.28, 2.31, 2.34, 2.35]}, "guest_off_its_site_Å": 0.19, "largest_move_of_a_host_atom_Å": 1.21, "the_cell's_moment_μB": 0, "highest_filled_orbital": {"eV": -0.08, "percent_on_the_guest": 0}, "lowest_empty_orbital": {"eV": 6.58, "percent_on_the_guest": 2}}, "-1": {"nearest_atoms_Å": {"O": [2.19, 2.2, 2.27, 2.31, 2.32, 2.36, 2.37]}, "guest_off_its_site_Å": 0.05, "largest_move_of_a_host_atom_Å": 0.17, "the_cell's_moment_μB": 0, "highest_filled_orbital": {"eV": -0.04, "percent_on_the_guest": 0}, "lowest_empty_orbital": {"eV": 7.14, "percent_on_the_guest": 0}}}}}, "structure": {"host": {"relaxed_in": "r²SCAN", "relaxed_by": "our DFT code", "cell": {"a": 5.113, "b": 5.182, "c": 5.295, "beta": 99.47}, "sites": [["Hf", "4e", 0.2237, 0.0419, 0.2917], ["O", "4e", 0.052, 0.7423, 0.5215], ["O", "4e", 0.4299, 0.1661, 0.6561]], "starting_structure": "a measured one from the Crystallography Open Database"}, "defect_in_r²SCAN": {"supercell_vectors_Å": [[5.978, -5.182, -5.23], [5.978, 5.182, -5.23], [3.385, 0.0, 10.441]], "the_16_nearest_atoms_from_the_guest_by_charge_Å": {"+1": [["O", -0.7, -1.44, -1.5], ["O", 1.98, -0.88, 0.32], ["O", -1.13, -1.45, 1.3], ["O", 1.15, 1.91, 0.46], ["O", -0.97, 1.27, -1.66], ["O", -1.58, 1.32, 1.12], ["O", 1.08, 1.12, 1.76], ["Hf", -2.21, -2.46, -0.39], ["Hf", 2.69, -0.32, 2.19], ["Hf", -2.65, -0.3, 2.27], ["Hf", -1.73, -0.29, -3.04], ["Hf", -2.12, 2.77, -0.37], ["O", -3.38, -0.98, 0.39], ["Hf", -0.44, 2.41, 2.62], ["O", 1.31, -1.64, 2.91], ["Hf", 0.4, 2.41, -2.72]], "0": [["O", 1.93, -0.98, 0.29], ["O", -0.69, -1.5, -1.5], ["O", 1.29, 1.73, -0.73], ["O", -1.13, -1.56, 1.24], ["O", 0.83, 0.78, 2.0], ["O", -1.61, 1.28, 1.04], ["O", -1.11, 1.19, -1.71], ["Hf", 2.52, -0.34, 2.17], ["Hf", -2.21, -2.53, -0.44], ["Hf", -2.62, -0.32, 2.17], ["Hf", -0.39, 2.25, 2.62], ["Hf", -2.17, 2.68, -0.43], ["O", -3.34, -0.96, 0.25], ["Hf", -1.75, -0.35, -3.05], ["Hf", 0.46, 2.31, -2.67], ["O", 1.34, -1.86, 2.87]], "-1": [["O", 1.86, -1.08, 0.35], ["O", 1.2, 1.66, -0.74], ["O", -0.72, -1.53, -1.49], ["O", 0.79, 0.71, 2.04], ["O", -1.65, 1.22, 1.07], ["O", -1.17, -1.6, 1.26], ["O", -1.19, 1.13, -1.7], ["Hf", 2.47, -0.4, 2.21], ["Hf", 0.44, 2.21, -2.59], ["Hf", -2.24, -2.57, -0.43], ["Hf", -2.21, 2.63, -0.41], ["Hf", -2.65, -0.38, 2.19], ["Hf", -0.43, 2.19, 2.64], ["O", -3.39, -1.02, 0.27], ["Hf", -1.79, -0.4, -3.03], ["O", 2.15, -1.9, -2.31]]}}}, "notes": {"on all the methods": ["Charges from +1 to −1 were calculated, in a supercell of 72 atoms whose images lie 9.5 Å apart. There, at one mean-value k-point, away from Γ, VASP relaxed 61 defect structures with PBEsol, and then, with r²SCAN, the best at each charge that the defect held. A relaxation stops, often at its first step in the second functional, once it is predicted to gain under 4 meV more in the first or 8 meV in the second (16 after its first step), and that gain is counted. One that runs out of steps may have up to 50 meV left. The size correction (after Kumagai and Oba) uses a static permittivity of 15 to 20 by axis. Of the structures in PBEsol, 16 began from random distortions, at charges of +1 and −1, and eleven of these came to no usable end. Where PBEsol left other forms near the best there, the lowest few were relaxed in r²SCAN too. Last, at +1, 16 in PBEsol began with two of the host's O atoms joined. That stage found no clearly lower state that is counted. Since the first supercell's size can decide between close structures, one more of them, at a charge of +1, was relaxed in r²SCAN in a larger one too. No clearly lower state came of that.", "The 4f electrons of Gd are held in the core, so any band edge, level or trapping that they would bring is left out.", "The search didn't go past a charge of +1, at which two O are bonded to each other. Such a state can often take a further hole, so a higher charge may be stable.", "This Gd has no valence electron left to give once the defect's charge is −1, so at +1 the further holes are on the host's atoms.", "Only the nearest neighbours are listed, so longer bonds may be left out.", "Every value leaves out spin–orbit coupling, which in r²SCAN hardly changes the host's gap.", "The host was relaxed with its symmetry kept. On a coarser k-mesh that both codes took, VASP's gap with the supercell's PAW files differs from our DFT code's in HSE06 by −0.087 eV (−1.5%), and in DD-RSH-CAM by −0.165 eV (−2.4%). The conduction-band bottom is set by our DFT code's gap, so depths below it from VASP's cells would change by as much against VASP's own.", "DD-RSH-CAM's share of exact exchange comes from the electronic permittivity in r²SCAN, and wasn't made self-consistent. Fitted to the screening in the random-phase approximation on r²SCAN's bands, its inverse range is 1.51 Å⁻¹.", "The search can still miss a lower structure. In 91 settled defects of a random sample, twelve further random starting structures at each charge that they held lowered the least energy at some Fermi level by over 0.1 eV in 11, in r²SCAN's first supercell. The median of those falls was 0.4 eV (17% of the gap), and the largest 1.9 eV. Counting unstable charges too, 27 of 424 states fell by over 0.1 eV. This record's values include no such further random structures.", "To scale any error here, 0.1 eV is 1.8% of this crystal's gap in HSE06. The tests and other runs of ours that the methods' notes cite mostly used earlier builds of the programs."], "on r²SCAN": ["Aligned by the mean electrostatic potential, HSE06's valence-band top lies 0.70 eV below r²SCAN's, and its conduction-band bottom 0.43 eV above r²SCAN's, whose gap is 4.55 eV with the supercell's settings. Unless it is said below, a deep level stays put while those edges move, so its depth changes by that edge's shift.", "With r²SCAN, VASP also relaxed the states that are stable or nearly so in a larger supercell, of 144 atoms whose images lie 12.4 Å apart, and corrected them likewise. That changed their energies by +0.06 eV at +1, −0.02 eV at 0 with the hole trapped and −0.04 eV at −1. The results include those changes, while the structures and the relaxation that follows a capture are the first cell's. Any other charge takes the change of the nearest one that was repeated without a trapped carrier. Counting from the valence-band top, the first cell alone gave (+1/0) at 0.58 eV; (0/−1) at 0.75 eV.", "The level (+1/0) isn't settled, since if the localised hole comes out too deep, it comes out too near the valence band. The crossing (+1/−1) doesn't depend on that, and lies 0.61 eV above the valence-band top. At the level (0/−1) the hole is localised on a single O (one with 1 Gd and 2 Hf neighbours). Its energy is taken from the orbital that it empties, in the distorted cell with that orbital filled, since r²SCAN would spread it out, and moves with the valence-band top from r²SCAN to HSE06.", "At a charge of +1, it has 7 O at 2.19 to 2.35 Å, where Hf had 7 O at 2.04 to 2.25 Å, and one O atom has moved 1.2 Å off its site, and two O have formed a bond of 1.52 Å. At a charge of 0 the defect has the localised hole. 65% of its orbital is on one O, with 10% on another O nearby.", "At a charge of 0 the defect can capture an electron from the conduction-band bottom, which frees 4.95 eV. The atoms then move, by 2.7 amu^½ Å in mass-weighted distance, and give 1.03 eV to phonons, so the emission peaks at 3.93 eV. Of that relaxation, 0.33 eV is the correction for the cell's size, mostly for the ions' polarisation beyond it. The motion and its forces are only those within the cell. By the forces that set off that motion, the phonons' mean energy is 49 meV, and so the Huang–Rhys factor is 21. That makes the band 0.53 eV wide at half its height in the cold, and 0.61 eV at 300 K. The two states' parabolas cross 3.7 eV up, which is the classical barrier to capture without light. Any error in HSE06's gap passes into these energies. Stiff modes rule the phonons' mean energy, so the Huang–Rhys factor is a lower bound. This isn't the light of a transition within Gd's own d or f shells, which wasn't calculated. In our tests of an earlier version of this method in GaN, emission peaks were 0.15 to 0.9 eV too low, or 4 to 26% of its gap.", "By this method a hole also traps itself in the perfect crystal, by 0.40 eV, so no more than the rest of its depth binds it to the defect.", "These numbers aren't settled, and are only for information. Counted from the valence-band top, the runs put the level (+1/0) at 0.50 eV.", "O₂ is taken as no richer than at 1000 K and 1 bar, and all else is at 0 K. With the Fermi level less than 2.69 eV below the conduction-band bottom its energy is below zero, so it would form until it had pushed the Fermi level back.", "The charge 0 is stable by only 0.12 eV, which is within this method's error, so it may not be stable at all. HSE06 often makes so wide a gap too narrow, by a few tenths of an eV or, in the widest, by over 2 eV, so levels may lie further from one edge or both than is given, and one just inside the true gap may be missed. The edges' error also passes into the formation energies of charged states, and of those with a shallow or localised carrier.", "The chemical potentials rest on energies at 0 K in r²SCAN, by our DFT code, of the elements, the host and any competing phases, each relaxed within its symmetry and searched for lower magnetic states in small cells. Those phases were picked from lists of known and predicted crystals by earlier calculations and learned potentials' estimates, so one may have been missed. Unmeasured cells that seem to be only the host with a little of the guest weren't counted.", "The potentials depend on a compound of which our lists have no measured structure. If it isn't really so stable, the defect would usually cost less.", "In our DFT code's runs too the 4f electrons of Gd were held in the core, which can put a potential that is counted from the metal some tenths of an eV off.", "Between the charges +1 and −1 this Gd's Bader charge changes by only 0.01 e, so the carriers that make that difference probably lie mostly on the host's atoms."], "on HSE06": ["Our DFT code then relaxed the perfect cell and three of the defect's structures in HSE06, on the same lattice. The perfect cell's atoms hardly moved. The valence-band top and the gap of 5.72 eV are HSE06's by our DFT code for the crystal's own cell, whose atoms were relaxed likewise, but on a k-mesh and with its symmetry kept. That widened the gap by 0.04 eV.", "At each structure's end our DFT code searched for a lower electronic state, with the net spin free. The atoms were held in that search, so it can miss a state that is lower only once they have moved. For the states that count it found none more than 0.03 eV lower.", "With r²SCAN, VASP also relaxed the states that are stable or nearly so in a larger supercell, of 144 atoms whose images lie 12.4 Å apart, and corrected them likewise. That changed their energies by +0.06 eV at +1, −0.02 eV at 0 and −0.04 eV at −1. HSE06 wasn't run in that cell, and its energies at those charges are given the same changes. Any other charge takes the change of the nearest one that was repeated without a trapped carrier. Where its own hole is spread and not trapped, that state takes the change of the one without it.", "As the Fermi level rises through the gap, the defect's charge goes from +1 to −1. (+1/−1) lies 0.81 eV above the valence-band top and 4.92 eV below the conduction-band bottom. It takes more than one electron at once (negative U), and there the charge 0 lies 0.35 eV higher.", "Counting from the valence-band top, the study from r²SCAN's energies, in HSE06's gap of 5.68 eV on r²SCAN's structure, has (+1/0) unsettled at 0.50 eV; (0/−1) at 0.73 eV. That study's energy at a charge of 0 isn't plain r²SCAN's, whose self-interaction tends to spread a carrier. The trapped hole's energy is taken from its orbital, as calculated in the same structure without that carrier.", "The defect's own relaxation in HSE06 gained 0.06 eV at +1, 0.01 eV at 0 and 0.00 eV at −1. With self-interaction taken out, the study in r²SCAN traps a hole 0.73 eV from the valence-band top, at a charge of 0. Methods can differ by half an eV or more on such a carrier, even on one structure.", "The following capture's numbers are only for information, and aren't settled, since one of its two states isn't counted as stable. At a charge of 0 the defect can capture an electron from the conduction-band bottom, which frees 5.27 eV. The atoms then move, by 3.0 amu^½ Å in mass-weighted distance, and give 1.24 eV to phonons, so the emission peaks at 4.03 eV. Of that relaxation, 0.36 eV is the correction for the cell's size, mostly for the ions' polarisation beyond it. The motion and its forces are only those within the cell. By the forces that set off that motion, the phonons' mean energy is 49 meV, and so the Huang–Rhys factor is 25. That makes the band 0.58 eV wide at half its height in the cold, and 0.68 eV at 300 K. The two states' parabolas cross 3.3 eV up, which is the classical barrier to capture without light. Any error in HSE06's gap passes into these energies. This capture is at the level (0/−1), 0.46 eV above the valence-band top and 5.27 eV below the conduction-band bottom. That isn't among the levels above, since the state at a charge of 0 misses being stable by 0.35 eV where it comes nearest.", "HSE06 often makes so wide a gap too narrow, by a few tenths of an eV or, in the widest, by over 2 eV, so levels may lie further from one edge or both than is given, and one just inside the true gap may be missed."], "on DD-RSH-CAM": ["Our DFT code then relaxed the perfect cell and three of the defect's structures in DD-RSH-CAM, on the same lattice. The perfect cell's atoms moved by up to 0.02 Å, which gained 0.04 eV, and the defect's structures were given the same moves beforehand. The valence-band top and the gap of 6.84 eV are DD-RSH-CAM's by our DFT code for the crystal's own cell, whose atoms were relaxed likewise, but on a k-mesh and with its symmetry kept. That widened the gap by 0.09 eV. DD-RSH-CAM's share of exact exchange falls from 100% at short range to 22% at long range, which is the inverse of the crystal's electronic permittivity, and is half way between at 0.3 Å. Where a band edge is made of d levels whose shell isn't full, DD-RSH-CAM's gap can be far too wide: by 1 to 3 eV in the monoxides from MnO to NiO (Liu et al., 2020, J. Phys.: Condens. Matter 32, 015502). In our tests it is 0.7 eV too wide in TiO₂, whose shell is empty, and in LiCoO₂, whose cobalt has no moment, it is 6.5 eV where HSE06 gives 4.2.", "At each structure's end our DFT code searched for a lower electronic state, with the net spin free. The atoms were held in that search, so it can miss a state that is lower only once they have moved. For the states that count it found none more than 0.03 eV lower.", "With r²SCAN, VASP also relaxed the states that are stable or nearly so in a larger supercell, of 144 atoms whose images lie 12.4 Å apart, and corrected them likewise. That changed their energies by +0.06 eV at +1, −0.02 eV at 0 and −0.04 eV at −1. DD-RSH-CAM wasn't run in that cell, and its energies at those charges are given the same changes. Any other charge takes the change of the nearest one that was repeated without a trapped carrier. Where its own hole is spread and not trapped, that state takes the change of the one without it.", "As the Fermi level rises through the gap, the defect's charge goes from +1 to −1. (+1/−1) lies 1.53 eV above the valence-band top and 5.32 eV below the conduction-band bottom. It takes more than one electron at once (negative U), and there the charge 0 lies 0.21 eV higher.", "Counting from the valence-band top, the study from r²SCAN's energies, in HSE06's gap of 5.7 eV, has (+1/0) unsettled at 0.50 eV; (0/−1) at 0.73 eV. That puts (0/−1) 4.95 eV below HSE06's conduction-band bottom. That study's energy at a charge of 0 isn't plain r²SCAN's, whose self-interaction tends to spread a carrier. The trapped hole's energy is taken from its orbital, as calculated in the same structure without that carrier.", "At a charge of −1, it has 7 O at 2.19 to 2.37 Å, where Hf had 7 O at 2.04 to 2.25 Å. At a charge of +1, it has 7 O at 2.19 to 2.35 Å, where Hf had 7 O at 2.04 to 2.25 Å, and one O atom has moved 1.2 Å off its site, and two O have formed a bond of 1.44 Å.", "The defect's own relaxation in DD-RSH-CAM gained 0.08 eV at +1, 0.04 eV at 0 and 0.01 eV at −1. With self-interaction taken out, the study in r²SCAN traps a hole 0.73 eV from the valence-band top, at a charge of 0. Methods can differ by half an eV or more on such a carrier, even on one structure.", "The following capture's numbers are only for information, and aren't settled, since one of its two states isn't counted as stable. At a charge of 0 the defect can capture an electron from the conduction-band bottom, which frees 5.53 eV. The atoms then move, by 3.3 amu^½ Å in mass-weighted distance, and give 1.40 eV to phonons, so the emission peaks at 4.13 eV. Of that relaxation, 0.37 eV is the correction for the cell's size, mostly for the ions' polarisation beyond it. The motion and its forces are only those within the cell. By the forces that set off that motion, the phonons' mean energy is 48 meV, and so the Huang–Rhys factor is 29. That makes the band 0.61 eV wide at half its height in the cold, and 0.72 eV at 300 K. The two states' parabolas cross 3.0 eV up, which is the classical barrier to capture without light. Any error in DD-RSH-CAM's gap passes into these energies. This capture is at the level (0/−1), 1.32 eV above the valence-band top and 5.53 eV below the conduction-band bottom. That isn't among the levels above, since the state at a charge of 0 misses being stable by 0.21 eV where it comes nearest."]}, "run_times": ["HSE06 single point, with a search for lower states, in our DFT code (72 atoms): 380 s on 8 vCPUs (AMD EPYC).", "HSE06 relaxation, with a search for lower states, in our DFT code, 4 runs (72 atoms): 234 to 1,692 s each on 8 vCPUs (AMD EPYC, Intel Xeon).", "HSE06 band edges of the host in our DFT code (12 atoms): 18 s on 16 vCPUs (AMD EPYC).", "HSE06 relaxation of the host's own cell in our DFT code (12 atoms): 77 s on 8 vCPUs (AMD EPYC).", "HSE06 band edges of the host in our DFT code (12 atoms): 34 s on 8 vCPUs (AMD EPYC).", "DD-RSH-CAM single point, with a search for lower states, in our DFT code (72 atoms): 658 s on 8 vCPUs (AMD EPYC).", "DD-RSH-CAM relaxation, with a search for lower states, in our DFT code, 4 runs (72 atoms): 457 to 2,535 s each on 8 vCPUs (AMD EPYC, Intel Xeon).", "DD-RSH-CAM band edges of the host in our DFT code (12 atoms): 44 s on 16 vCPUs (AMD EPYC).", "DD-RSH-CAM relaxation of the host's own cell in our DFT code (12 atoms): 110 s on 8 vCPUs (AMD EPYC).", "DD-RSH-CAM band edges of the host in our DFT code (12 atoms): 155 s on 8 vCPUs (Intel Xeon).", "HSE06 single point, with a search for lower states, in our DFT code (72 atoms): 11 s on one H200.", "DD-RSH-CAM single point, with a search for lower states, in our DFT code (72 atoms): 22 s on one H100.", "HSE06 single point of a reference in our DFT code, 2 runs (2 atoms): 27 to 61 s each on 8 vCPUs (AMD EPYC).", "r²SCAN single point, with a search for lower states, in our DFT code, 4 runs (72 atoms): 57 to 159 s each on 8 vCPUs (AMD EPYC, Intel Xeon).", "r²SCAN single point of a reference in our DFT code, 2 runs (2 atoms): 6 to 7 s each on 8 vCPUs (AMD EPYC)."]}